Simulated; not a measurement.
{"formula": "Sr(VO)2(PO4)2·4H2O", "space_group": "Cc", "property": "effective masses", "method": {"name": "r²SCAN+U without spin–orbit coupling or phonons, as the bare bands' conductivity masses, averaged over each edge's carriers at 300 K", "program": "The DFT code and BoltzTraP2 26.3.1"}, "notes": ["A carrier's mass is the harmonic mean over directions.", "The distance to the next band is the least at one k-point, among the states within 0.1 eV of the edge.", "A density-of-states mass is that of one band with both spins which would hold as many carriers.", "The moments are held in their order, which a real crystal may have lost at 300 K. Another order, even of nearly the same energy, can halve or double a heavy mass.", "Values are capped at 50 mₑ. A heavier mass is only rough, and the interpolation's noise can make it far too light.", "These masses can depend strongly on the U, and with the same U two codes differed by a quarter in one of our tests. Real carriers in such a crystal may hop as small polarons, which are left out.", "Coordinates of k are in the reciprocal axes of the conventional cell.", "The remaining notes are on the crystal's structure and ground state.", "r²SCAN+U can choose the wrong magnetic order, or give one to a crystal that really has none.", "A U can give moments to a compound with one d electron that really has none, as it does the metal SrVO₃, and VO₂, whose ions really pair."], "caution": "Some of these results are doubtful; see the notes after them.", "structure": {"cell": {"a": 9.015, "b": 8.996, "c": 12.818, "beta": 100.49}, "sites": [["Sr", "4a", 0.0035, 0.1902, -0.0018], ["V", "4a", 0.1194, 0.1098, 0.7017], ["V", "4a", 0.1452, 0.3853, 0.2898], ["H", "4a", 0.0543, 0.144, 0.4461], ["H", "4a", 0.2222, 0.5014, 0.4977], ["H", "4a", 0.2018, 0.0682, 0.5032], ["H", "4a", 0.1935, 0.3404, 0.5382], ["H", "4a", 0.2934, 0.3166, 0.9318], ["H", "4a", 0.3383, 0.288, 0.0568], ["H", "4a", 0.4144, -0.004, 0.9296], ["H", "4a", 0.4296, 0.0248, 0.0522], ["P", "4a", 0.3832, 0.3598, 0.7451], ["P", "4a", 0.3828, 0.1403, 0.2428], ["O", "4a", 0.0012, 0.2287, 0.3237], ["O", "4a", 0.096, 0.0874, 0.5108], ["O", "4a", 0.1078, 0.3689, 0.1636], ["O", "4a", 0.1349, 0.1164, 0.8279], ["O", "4a", 0.2104, 0.3957, 0.476], ["O", "4a", 0.2559, 0.315, 0.9981], ["O", "4a", 0.2556, 0.0533, 0.1738], ["O", "4a", 0.2738, 0.2558, 0.673], ["O", "4a", 0.3021, 0.4561, 0.8159], ["O", "4a", 0.3212, 0.2442, 0.3203], ["O", "4a", 0.3854, 0.0405, 0.495], ["O", "4a", 0.4567, 0.4544, 0.6678], ["O", "4a", 0.4623, 0.2278, 0.1643], ["O", "4a", 0.4948, 0.038, 0.3142]], "relaxed_in": "r²SCAN+U (U = 1 eV on V)", "starting_structure": "a calculated one from the Materials Project"}, "values": {"electron_mass_mₑ": 11, "electron_masses_by_direction_mₑ": {"along a": 7.2, "along b": 7.7, "normal to the ab plane": "over 50"}, "electron_density_of_states_mass_mₑ": 7.2, "effective_density_of_conduction_states_at_300_K_per_cm3": 4.9e+20, "conduction_bottom_at": "zone-boundary point k = (0, 1, 0)", "distance_to_the_next_conduction_band_of_its_spin_eV": 0.0, "distance_to_the_conduction_bottom_of_the_other_spin_eV": 0.74, "hole_mass_mₑ": 4.9, "hole_masses_by_direction_mₑ": {"along b": 3.3, "along a": 3.4, "normal to the ab plane": "over 50"}, "hole_density_of_states_mass_mₑ": 4.5, "effective_density_of_valence_states_at_300_K_per_cm3": 2.4e+20, "valence_top_at": "Γ", "distance_to_the_next_valence_band_of_its_spin_eV": 0.0, "distance_to_the_valence_top_of_the_other_spin_eV": 1.43}, "ground_state": {"method": "r²SCAN+U", "program": "dft", "energy_above_hull_meV_per_atom": 0, "magnetic_order": "ferromagnetic", "kind_of_order_is_decided_in_this_method": false}, "notes_on_the_results": {"notes": ["Electrons, whose edge lies at the zone-boundary point k = (0, 1, 0): 7.22 mₑ along a, 7.66 along b and 75 normal to the ab plane, with a harmonic mean of 10.6. Their density-of-states mass, that of one band with both spins which would hold as many carriers as all their valleys do, is 7.24 mₑ. At the edge's own wavevector, the next band of its spin lies 0.01 eV higher. Among the states within 0.1 eV of the edge, that vertical distance falls to zero. The other spin's edge lies about 0.74 eV higher.", "Holes, whose edge lies at Γ: 3.27 mₑ along b, 3.37 along a and 260 normal to the ab plane, with a harmonic mean of 4.95. Their density-of-states mass, that of one band with both spins which would hold as many carriers as all their valleys do, is 4.48 mₑ. At the edge's own wavevector, the next band of its spin lies 0.01 eV lower. Among the states within 0.1 eV of the edge, that vertical distance falls to zero. The other spin's edge lies about 1.43 eV lower.", "The gap of these bands, 2.11 eV, is well under HSE06's, 3.80, but HSE06 can overstate the gaps of such compounds, so either may be the nearer.", "The remaining notes are on the crystal's structure and ground state.", "The magnetic order is undecided, since the lowest states are too close to rank with confidence.", "The gap depends on the order: in r²SCAN+U and on the same k-points, another state, with opposed spins and no net moment, has a gap that is 0.23 eV wider."], "on_the_method": {"known_error": "We have no test on magnets or on bands as narrow as its electrons' and holes', whose masses depend strongly on the functional and the U, and whose real carriers often hop as small polarons."}}, "run_times": {"this_property": ["r²SCAN+U single point with band energies, 4 runs (54 atoms, 72 k-points, spin-polarised): from 85 s (bands at 39 k-points) to 8.5 min (bands at 320 k-points) on 16 vCPUs (AMD EPYC), summing to 21 min.", "BoltzTraP2, band interpolation and Boltzmann transport (54 atoms, 12 bands, 255 irreducible k-points): 5 s on 4 vCPUs (AMD EPYC).", "Together these used 5.6 vCPU-hours."]}}